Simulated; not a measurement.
{"formula": "Rb2NaNiF6", "space_group": "I4/mmm", "property": "electronic permittivity and Born charges", "method": {"name": "HSE06 perturbation theory, with the ions held, on the structure from r²SCAN+U (U = 2.4 eV on Ni), in its magnetic order", "program": "dft", "known_error": "In our tests of HSE06 on 15 magnetic insulators, beside four in which it gave no value or didn't finish, the electronic permittivity was typically 6% from the measured one, and no crystal's mean error was much over 10%, except in two compounds of Eu, whose values were 20 and 51% too high."}, "notes": ["The indices and the reflectance, at normal incidence, hold well below the gap and above the vibrations, and the polarisability is by Clausius and Mossotti's relation. A single permittivity is a mean over directions, and the single index and the reflectance follow from the mean electronic permittivity. The principal indices are listed lowest first, and the birefringence is their spread.", "Tensors have x along a and y in the plane of a and b, and a Born tensor is that of the atom at its site's listed position, with a row for each direction of the field. An element's sites are numbered in the structure's order.", "The remaining notes are on the crystal's structure and ground state.", "In our tests on five chlorides and bromides, the gap in r²SCAN with a U was up to 1.5 eV too narrow. We have tested no fluoride, whose gap may be several eV too narrow.", "r²SCAN+U can choose the wrong magnetic order, or give one to a crystal that really has none.", "With a U, an order of the d orbitals can distort a crystal far more than it really does."], "caution": "Some of these results are doubtful; see the notes after them.", "values": {"electronic_permittivity": 2.27, "refractive_index": 1.51, "principal_refractive_indices": [1.497, 1.497, 1.522], "birefringence": 0.025, "reflectance_below_the_gap": 0.041, "electronic_polarisability_Å3_per_formula_unit": 10.2, "electronic_permittivity_tensor": [[2.24, 0, 0], [0, 2.24, 0], [0, 0, 2.32]], "born_charges_e": [{"site": "Rb", "mean": 1.24, "tensor": [[1.22, 0, 0], [0, 1.22, 0], [0, 0, 1.27]]}, {"site": "Na", "mean": 1.28, "tensor": [[1.26, 0, 0], [0, 1.26, 0], [0, 0, 1.32]]}, {"site": "Ni", "mean": 2.38, "tensor": [[2.33, 0, 0], [0, 2.33, 0], [0, 0, 2.46]]}, {"site": "F1", "mean": -0.95, "tensor": [[-0.64, 0, 0], [0, -0.64, 0], [0, 0, -1.55]]}, {"site": "F2", "mean": -1.06, "tensor": [[-1.19, -0.3, 0], [-0.3, -1.19, 0], [0, 0, -0.8]]}]}, "structure": {"cell": {"a": 5.941, "c": 8.189}, "sites": [["Rb", "4d", 0, 0.5, 0.25], ["Na", "2a", 0, 0, 0], ["Ni", "2b", 0, 0, 0.5], ["F", "4e", 0, 0, 0.2813], ["F", "8h", 0.2702, 0.2702, 0]], "relaxed_in": "r²SCAN+U (U = 2.4 eV on Ni)", "starting_structure": "a calculated one from the Materials Project"}, "ground_state": {"method": "r²SCAN+U", "program": "dft", "energy_above_hull_meV_per_atom": 0, "magnetic_order": "ferromagnetic", "kind_of_order_is_decided_in_this_method": false}, "notes_on_the_results": {"notes": ["Where the gap without exact exchange is narrow or closed, as it is here, HSE06's electronic permittivity can be far off.", "The structure's stability wasn't tested in HSE06. In r²SCAN+U a vibration at Γ is imaginary, at 43i cm⁻¹.", "The remaining notes are on the crystal's structure and ground state.", "The crystal's relaxation began in space group Fm-3m with 10 atoms in the primitive cell, and didn't keep that symmetry.", "The magnetic order is undecided, since the lowest states are too close to rank with confidence.", "The gap depends on the order: in r²SCAN+U and on the same k-points, another state, with opposed spins and no net moment, has a gap that is 0.23 eV wider."]}, "run_times": {"this_property": ["HSE06 single point (10 atoms, 75 k-points, spin-polarised): 94 s on 16 vCPUs (Intel Xeon).", "HSE06 DFPT permittivity and Born charges with their ground state (10 atoms, 75 k-points, further k-points of its own for the field's response, spin-polarised): 5.9 min on 32 vCPUs (Intel Xeon).", "Together these used 3.6 vCPU-hours."]}}